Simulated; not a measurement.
{"formula": "RbC3O3", "space_group": "C2/m", "property": "large polarons", "method": {"name": "r²SCAN, by Fröhlich's model and Feynman's solution of it, from the band masses, the Born charges and the vibrations at Γ", "program": "dft", "known_error": "In our tests on six simple semiconductors and halides, the electrons' coupling lay within 20% of the value that follows from measurements in five (listed by Devreese, arXiv:cond-mat/0004497) and was half of it in CuCl (whose measured phonon we took from memory), and holes, edges of d or f bands and compounds of Pb, Bi or Po weren't tested."}, "notes": ["Masses are in electron masses, at the polar phonons' energy from each band edge, and α is the Fröhlich coupling. The model leaves out short-range forces, which can trap a carrier whatever its α.", "Here k is in the reciprocal vectors of the cell that is given.", "The remaining notes are on the crystal's structure and ground state.", "The gap in r²SCAN is typically 20 to 30% too narrow, by our tests."], "caution": "Some of these results are doubtful; see the notes after them.", "values": {"electron_frohlich_coupling": 6.1, "electron_polaron_binding_meV": null, "electron_polaron_mass_m_e": null, "hole_frohlich_coupling": null, "hole_polaron_binding_meV": null, "hole_polaron_mass_m_e": null, "mean_longitudinal_polar_phonon_meV": 24}, "structure": {"cell": {"a": 12.476, "b": 8.4, "c": 3.765, "beta": 97.91}, "sites": [["Rb", "4i", 0.1621, 0, 0.5859], ["C", "4g", 0, 0.3232, 0], ["C", "8j", 0.0891, 0.4119, 0.8689], ["O", "4g", 0, 0.1754, 0], ["O", "8j", 0.1643, 0.3395, 0.7573]], "relaxed_in": "r²SCAN", "starting_structure": "a measured one from the Crystallography Open Database"}, "ground_state": {"method": "r²SCAN", "program": "dft", "energy_above_hull_meV_per_atom": 264, "magnetic_order": "none"}, "notes_on_the_results": {"notes": ["ε∞ is 3.49 and ε₀ is 8.14, and 1/ε∞ − 1/ε₀, as a mean over directions, is 0.170. The longitudinal polar modes that screen most lie between 8 and 197 meV. One mean stands for them only roughly.", "Electrons, at Γ: the conductivity mass is 1.7, and α uses ⟨√m⟩² = 1.8. Summed over the polar modes, α is 6.10, and with a mean phonon of 24 meV the length √(ħ/2mω) is 9.2 Å. The polaron is bound by 168 meV, and its mass is 19. By direction and band, the masses run from about 1.0 to 3.9 or more, so one mass stands for them only roughly. The polaron's binding and mass count as no value, since so strongly coupled a carrier may well trap itself and hop, which a large polaron's model doesn't describe.", "Holes, at a point near k = (0, 0.25, 0): the conductivity mass is 5.9, and α uses ⟨√m⟩² = 7.8. Summed over the polar modes, α is 13.48, and with a mean phonon of 24 meV the length √(ħ/2mω) is 4.6 Å. The polaron is bound by 522 meV, and its mass is 6500. With the band's anisotropy, the coupling is taken to add to the polaron's mass as α = 16.13 would in a round band. By direction and band, the masses run from about 2.7 to 31 or more, so one mass stands for them only roughly. The polaron's binding and mass are unsure, since so strongly coupled a carrier may well trap itself and hop, which a large polaron's model doesn't describe. None of these numbers for the holes counts as a value, since in r²SCAN another valley at a point near k = (0.13, 0, 0.17), or a flat stretch of the band, lies within 0.05 eV of their edge, and the model leaves that out.", "With so narrow a calculated gap, ε∞ and a light band's mass can be far off, and the polarons' values with them."]}, "run_times": {"this_property": ["r²SCAN DFPT Γ-point phonons, permittivity and Born charges with their ground state (14 atoms, 112 k-points, further k-points of its own for the field's response): 28 s on 16 vCPUs (AMD EPYC).", "r²SCAN single point with band energies, 2 runs (14 atoms, 45 k-points): 6 s (bands at 105 k-points) and 10 s (bands at 196 k-points) on 16 vCPUs (AMD EPYC).", "r²SCAN single point with band energies, 2 runs (14 atoms, 45 k-points): 9 s (bands at 22 k-points) and 13 s (bands at 51 k-points) on 4 vCPUs (AMD EPYC).", "Together these used 13 vCPU-minutes."]}}